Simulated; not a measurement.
{"formula": "LaMn2Ge2", "space_group": "I4/mmm", "property": "Bader charges", "method": {"name": "r²SCAN, with Bader's analysis of the density", "program": "our DFT code", "known_error": "In our tests on over 100 crystals, our DFT code's and VASP's mean charges of an element differed by 0.01 e in the median, and by about 0.3 e at most, in perchlorates, where our DFT code's match a calculation with all the electrons."}, "notes": ["A Bader charge is not an oxidation state: in a salt it's usually smaller, and in an alloy it also counts how the atoms share the space.", "Our own script averages the atoms' charges, and gives any maximum of the density on a bond between two like atoms of a non-metal or metalloid to those atoms.", "Electrons between the atoms, as in an electride, count as an atom's unless the density has a maximum there.", "The remaining notes are on the crystal's structure and ground state.", "r²SCAN can give a metal moments that are too large, or that the real one lacks, and can choose the wrong order.", "r²SCAN's large moments on Mn made several metals' volumes over 5% too large in our tests."], "caution": "The crystal's structure or ground state is in some doubt; see the notes after the results.", "structure": {"cell": {"a": 4.235, "c": 11.003}, "sites": [["La", "2a", 0, 0, 0], ["Mn", "4d", 0, 0.5, 0.25], ["Ge", "4e", 0, 0, 0.3798]], "relaxed_in": "r²SCAN", "starting_structure": "a calculated one from the Materials Project"}, "values": {"mean_charges_e": {"La": 1.5, "Mn": 0.44, "Ge": -1.2}, "mean_basin_volumes_Å3": {"La": 22.4, "Mn": 14.7, "Ge": 23.5}}, "ground_state": {"method": "r²SCAN", "program": "our DFT code", "energy_above_hull_meV_per_atom": 0, "magnetic_order": "antiferromagnetic"}, "notes_on_the_results": {"notes": ["The remaining notes are on the crystal's structure and ground state.", "In its magnetic order, a distortion shifts atoms by up to 0.03 Å, which is averaged out in the structure that is given."]}, "run_times": {"this_property": ["Our DFT code, r²SCAN single point with Bader charges (20 atoms, 256 k-points, spin-polarised): 39 s on 16 vCPUs (Intel Xeon)."]}}